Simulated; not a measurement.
{"formula": "MgPdCuSn", "space_group": "F-43m", "property": "relaxed structure and formation energy", "method": {"name": "r²SCAN", "program": "dft", "known_error": "On alloys and other crystals with few anions or none in our tests, it missed measured formation enthalpies by 0.05 eV per atom and volumes by 1.5% on average. Its competing phases and elements may have used any of our builds. Put on one zero, their energies agreed within 0.13 meV per atom in nine of ten, but about one magnetic run in fifty ended in another state."}, "notes": ["A learned potential took the relaxation's first steps, and DFT finished it. No distortion of lower symmetry was looked for, except any that an order of spins or orbitals brings, so the crystal may be unstable against one.", "The values with spin–orbit coupling rest on a further run, with no atom moved. All the others leave it out.", "The hull is built from a list of measured and predicted phases of these elements, in the same method. Most of those were relaxed by a learned potential and then loosely by DFT, which in a few left the potential's cell as it was.", "In our tests the cohesive energies of 22 transition metals missed by 0.4 eV per atom on average, and a compound carries its elements' errors in proportion.", "The states at the Fermi level are averaged over about 0.1 eV.", "Our list of phases has no other structure of this formula, so none was compared.", "r²SCAN puts grey tin, the reference for Sn, about 0.1 eV per atom too far below white tin, the metal (against the real difference in Mehl et al., arXiv:2010.07168). So a metal's formation energy can be about 0.1 eV too high for each Sn atom, as our fit to measured intermetallics also finds, with a wide scatter. That changes its energy above the hull only where elemental Sn is a competing phase."], "structure": {"cell": {"a": 6.391}, "sites": [["Mg", "4a", 0, 0, 0], ["Pd", "4c", 0.25, 0.25, 0.25], ["Cu", "4d", 0.75, 0.75, 0.75], ["Sn", "4b", 0.5, 0.5, 0.5]], "relaxed_in": "r²SCAN", "before_relaxation": {"source": "a calculated one from the Open Quantum Materials Database", "space_group": "F-43m", "cell": {"a": 6.456}, "sites": [["Mg", "4a", 0, 0, 0], ["Pd", "4c", 0.25, 0.25, 0.25], ["Cu", "4d", 0.75, 0.75, 0.75], ["Sn", "4b", 0.5, 0.5, 0.5]]}}, "values": {"formation_energy_eV_per_atom": -0.363, "energy_above_hull_meV_per_atom": 66, "cohesive_energy_eV_per_atom": 3.6, "band_gap_eV": 0.0, "states_at_fermi_level_per_eV_per_atom": 0.23, "unenhanced_sommerfeld_coefficient_mJ_per_K2_per_mol_of_atoms": 0.55, "density_g_per_cm3": 7.96, "volume_Å3_per_atom": 16.31, "magnetic_order": "none", "formation_energy_with_spin_orbit_eV_per_atom": -0.359, "band_gap_with_spin_orbit_eV": 0.0, "states_at_fermi_level_with_spin_orbit_per_eV_per_atom": 0.23, "dimensions_of_bonding": 3, "is_polar": false, "nearest_neighbours_Å": {"Cu–Sn": 2.77, "Mg–Pd": 2.77, "Pd–Sn": 2.77}, "neighbours": {"Mg": "4 Pd at 2.77 Å, 4 Cu at 2.77 Å and 6 Sn at 3.20 Å", "Pd": "4 Mg at 2.77 Å, 4 Sn at 2.77 Å and 6 Cu at 3.20 Å", "Cu": "4 Sn at 2.77 Å, 4 Mg at 2.77 Å and 6 Pd at 3.20 Å", "Sn": "4 Pd at 2.77 Å, 4 Cu at 2.77 Å and 6 Mg at 3.20 Å"}, "lowest_mixture_of_other_formulas": [{"formula": "Mg2Pd3Sn2", "space_group": "R3m", "share_of_atoms": 0.583, "formation_energy_eV_per_atom": -0.64, "structure_is_from": "OQMD"}, {"formula": "MgCu4Sn", "space_group": "F-43m", "share_of_atoms": 0.333, "formation_energy_eV_per_atom": -0.118, "structure_is_from": "the Materials Project"}, {"formula": "MgCuSn", "space_group": "F-43m", "share_of_atoms": 0.083, "formation_energy_eV_per_atom": -0.189, "structure_is_from": "the Materials Project"}], "energy_above_that_mixture_meV_per_atom": 66}, "notes_on_the_results": {"notes": ["The formation energy is relative to hcp Mg, fcc Pd (ferromagnetic in r²SCAN, unlike the real metal; the moments lower that metal by about 10 meV per Pd atom), fcc Cu and grey Sn.", "No lower state came from starting with parallel spins."]}, "run_times": {"relaxation_and_ground_state": ["The learned potential PET-MAD, first guess at the structure, which DFT may not use (4 atoms): 11 s on 4 vCPUs (Intel Xeon).", "r²SCAN single point, 4 runs (4 atoms): from 5 s (8×8×8 k-mesh, light settings) to 9 s (5×5×5 k-mesh, spin-polarised) on 4 vCPUs (Intel Xeon), summing to 27 s.", "r²SCAN relaxation, 2 runs (4 atoms, 4 steps): 13 s (8×8×8 k-mesh) and 28 s (15×15×15 k-mesh) on 4 vCPUs (Intel Xeon).", "r²SCAN single point with band energies (4 atoms, 9×9×9 k-mesh, bands at 132 k-points): 11 s on 4 vCPUs (Intel Xeon).", "r²SCAN single point with density of states (4 atoms, 13×13×13 k-mesh): 13 s on 4 vCPUs (Intel Xeon).", "r²SCAN+SOC single point with density of states (4 atoms, 13×13×13 k-mesh): 9 s on 16 vCPUs (AMD EPYC).", "Together these used 9.3 vCPU-minutes."]}}